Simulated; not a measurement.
{"formula": "Cs3BiF6", "space_group": "P2_1/c", "property": "relaxed structure and formation energy", "method": {"name": "r²SCAN", "program": "dft", "known_error": "On oxides and halides in our tests, it missed measured formation enthalpies by 0.07 eV per atom and volumes by 1% on average. Its competing phases and elements may have used any of our builds. Put on one zero, their energies agreed within 0.13 meV per atom in nine of ten, but about one magnetic run in fifty ended in another state."}, "notes": ["A learned potential took the relaxation's first steps, and DFT finished it. No distortion of lower symmetry was looked for, except any that an order of spins or orbitals brings, so the crystal may be unstable against one.", "The values with spin–orbit coupling rest on a further run, with no atom moved. All the others leave it out. In our tests on four compounds of Pb, formation energies lay 0.12 eV per atom below measured enthalpies on average without the coupling, and 0.03 below with it.", "The hull is built from a list of measured and predicted phases of these elements, in the same method. Most of those were relaxed by a learned potential and then loosely by DFT, which in a few left the potential's cell as it was.", "Without spin–orbit coupling, which lowers free atoms of Tl, Pb, Bi and Po, the cohesive energy is too high.", "A label such as Cs1 counts that element's sites, in the structure's order.", "The formation energy is relative to bcc Cs, rhombohedral Bi and F₂ molecules.", "Without spin–orbit coupling, the gap in r²SCAN of a compound of Pb, Bi or Po can be far wider than the real one, as it is in PbTe and Bi₂Te₃.", "With spin–orbit coupling a gap in r²SCAN is usually too narrow, so it needn't be nearer the real one than the gap without."], "values": {"formation_energy_eV_per_atom": -2.831, "energy_above_hull_meV_per_atom": 7, "cohesive_energy_eV_per_atom": 3.79, "band_gap_eV": 5.44, "gap_is_direct": false, "least_direct_gap_eV": 5.49, "density_g_per_cm3": 4.83, "volume_Å3_per_atom": 24.79, "magnetic_order": "none", "formation_energy_with_spin_orbit_eV_per_atom": -2.773, "band_gap_with_spin_orbit_eV": 4.52, "least_direct_gap_with_spin_orbit_eV": 4.52, "dimensions_of_bonding": 3, "is_polar": false, "nearest_neighbours_Å": {"Bi–F": 2.27, "Cs–F": 2.89}, "neighbours": {"Cs1": "6 F (2 at 2.89, 2 at 2.93 and 2 at 2.98 Å) [CsF₆ octahedron, angles 84 to 96°]", "Cs2": "8 F at 2.97 to 3.70 Å [1 more F at 4.17 Å]", "Bi": "6 F (4 at 2.27 and 2 at 2.28 Å) [BiF₆ octahedron]", "F1": "1 Bi at 2.27 Å and 4 Cs at 2.89 to 3.51 Å", "F2": "1 Bi at 2.28 Å and 4 Cs (3 at 2.98 to 3.20 and 1 at 3.70 Å)", "F3": "1 Bi at 2.27 Å and 3 Cs (1 at 2.93, 1 at 2.97 and 1 at 3.04 Å)"}, "lowest_mixture_of_other_formulas": [{"formula": "Cs2BiF5", "space_group": "Pnma", "share_of_atoms": 0.8, "formation_energy_eV_per_atom": -2.817, "structure_is_by_analogy": true}, {"formula": "CsF", "space_group": "Fm-3m", "share_of_atoms": 0.2, "formation_energy_eV_per_atom": -2.856, "structure_is_from": "the Materials Project"}], "energy_above_that_mixture_meV_per_atom": -6}, "structure": {"cell": {"a": 6.961, "b": 7.217, "c": 12.049, "beta": 125.02}, "sites": [["Cs", "2a", 0, 0, 0], ["Cs", "4e", 0.2322, 0.0459, 0.7477], ["Bi", "2d", 0.5, 0, 0.5], ["F", "4e", 0.1938, 0.1771, 0.4554], ["F", "4e", 0.2631, 0.7464, 0.4331], ["F", "4e", 0.3884, 0.0522, 0.2847]], "relaxed_in": "r²SCAN", "before_relaxation": {"source": "a calculated one from the Open Quantum Materials Database", "space_group": "P2_1/c", "cell": {"a": 6.789, "b": 7.047, "c": 11.746, "beta": 124.96}, "sites": [["Cs", "2a", 0, 0, 0], ["Cs", "4e", 0.2344, 0.046, 0.748], ["Bi", "2d", 0.5, 0, 0.5], ["F", "4e", 0.1844, 0.1767, 0.4556], ["F", "4e", 0.2638, 0.7373, 0.4335], ["F", "4e", 0.3852, 0.0527, 0.2796]]}}, "notes_on_the_results": {"notes": ["The crystal lies 7 meV per atom above another structure of this formula, one built by analogy with a form of Cs₃BiCl₆, in space group C2/c. That structure has a formation energy of −2.837 eV per atom and 23.6 Å³ per atom, and is listed with 40 atoms in its primitive cell. On its own mesh of k-points, that structure's gap is 5.4 eV in r²SCAN.", "The relaxed crystal is itself among the listed phases, one from OQMD.", "No moments survive from a start with parallel spins.", "The band gap is indirect, from the zone-boundary point k = (0.5, 0, 0) to a point near k = (0.17, 0.28, −0.17). The least direct gap lies at the zone-boundary point k = (0, 0.5, 0.5). Here k is in the reciprocal axes of the conventional cell."]}, "run_times": {"relaxation_and_ground_state": ["The learned potential PET-MAD, first guess at the structure, which DFT may not use (20 atoms): 9 s on 4 vCPUs (Intel Xeon).", "r²SCAN single point, 2 runs (20 atoms): 17 s (18 k-points) and 33 s (24 k-points, spin-polarised) on 4 vCPUs (Intel Xeon).", "r²SCAN single point (20 atoms, 90 k-points): 6 s on 16 vCPUs (AMD EPYC).", "r²SCAN relaxation (20 atoms, 24 k-points, 4 steps): 13 s on 16 vCPUs (Intel Xeon).", "r²SCAN single point with band energies, 2 runs (20 atoms, 24 k-points): 7 s (bands at 54 k-points) and 7 s (bands at 62 k-points) on 16 vCPUs (AMD EPYC).", "r²SCAN+SOC single point with band energies, 2 runs (20 atoms, 18 k-points): 13 s (with a search for the band edges over many further k-points) and 63 s (bands at 14 k-points) on 16 vCPUs.", "Together these used 33 vCPU-minutes."]}}